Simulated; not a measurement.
{"formula": "Ba3SiO5", "space_group": "I4/mcm", "property": "band gap", "method": {"name": "HSE06, without phonons or spin–orbit coupling, but for the values that name the coupling", "program": "dft"}, "notes": ["Coordinates of k are in the reciprocal axes of the conventional cell."], "structure": {"cell": {"a": 7.299, "c": 11.274}, "sites": [["Ba", "4a", 0, 0, 0.25], ["Ba", "8h", 0.1825, 0.6825, 0], ["Si", "4b", 0, 0.5, 0.25], ["O", "4c", 0, 0, 0], ["O", "16l", 0.1272, 0.6272, 0.3373]], "relaxed_in": "r²SCAN", "starting_structure": "a measured one from the Crystallography Open Database"}, "values": {"band_gap_eV": 5.01, "gap_type": "indirect, but nearly direct", "valence_top_at": "Γ", "conduction_bottom_at": "zone-boundary point k = (0, 0, 1)", "least_direct_gap_eV": 5.04, "least_direct_gap_at": "zone-boundary point k = (0, 0, 1)", "band_gap_with_spin_orbit_eV": 4.98}, "ground_state": {"method": "r²SCAN", "program": "dft", "energy_above_hull_meV_per_atom": 0, "band_gap_eV": 4.01, "magnetic_order": "none"}, "notes_on_the_results": {"notes": ["The gap with spin–orbit coupling is HSE06's, less the 0.03 eV that the coupling takes from the gap in r²SCAN on this structure."], "on_the_method": {"known_error": "In our tests on crystals other than halides to which it gave 4 to 6 eV, HSE06 missed 14 measured band gaps by 0.4 eV on average, nearly always too narrow, and 28 edges of absorption by as much, either way."}}, "run_times": {"this_property": ["HSE06 single point with band energies (18 atoms, 16 k-points, bands at 1 k-point): 29 s on 16 vCPUs (Intel Xeon).", "r²SCAN+SOC single point with band energies (18 atoms, 32 k-points, with a search for the band edges): 3.0 min on 16 vCPUs (AMD EPYC).", "Together these used 55 vCPU-minutes.", "Of these, the runs added for a study of the band edges with spin–orbit coupling used 47 vCPU-minutes."]}}